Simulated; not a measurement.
{"case": "H as an interstitial at the interface of In₀.₅Ga₀.₅As on InP(001)", "method": "The results below are calculated by density functional theory, and not measured. Each follows the name of its functional. The learned potential PET-MAD relaxed 121 starting structures. From its lowest, the roomiest holes, forms found in other regions and displacements of the best, r²SCAN in our DFT code (PAW, 500 eV, Gaussian smearing of 0.1 eV) relaxed 32 to 0.02 eV/Å on a shifted 3×3 k-mesh, and gave the listed sites' values on 7×7. The cell keeps the clean superlattice's size. HSE06, also in our DFT code, ran on the whole cell at r²SCAN's structures. Its value is its difference from r²SCAN on 2×2, added to r²SCAN's. Taking that on 2×2 with another shift instead moves the energies and shifts that are given by up to 0.06 eV. Band edges are the bulk crystal's in the same functional, placed in the cell by the potential at its atoms. A site has spin only where a moment is given, but HSE06 also allows it on the others that have no wide gap. Nothing has spin–orbit coupling.", "check_against_measurements": "Eight partition energies, of B, P and As between Si or Ge and SiGe and of Be and Zn at junctions on GaAs and InP, were compared with values worked out from measured concentrations, after scaling to the measured alloy where that differed. r²SCAN had the preferred side right in all eight and missed them by 0.05 eV (root mean square), and HSE06 by 0.07 eV, against 0.12 eV for guessing no preference. Arsenic was tested only against Ge, and the values on Si are means over two ordered alloys, of which that with 25% Ge gave P no preference. No measurement tested the segregation energies to the interface itself, the shifts, the offsets, any interstitial, any other dopant or host, or any other sort of junction.", "numerical_checks": "In 13 cases at such junctions, r²SCAN single points in VASP came within 0.02 eV of our DFT code's for one segregation energy each and any shift, and a finer k-mesh moved those by up to 0.02 eV. A longer search found no lower site for that energy. In eight more, with Li, Na, Cu, Br, Tl, Pb, Sc and Cd, r²SCAN in VASP came within 0.03 eV.", "limits": "This is one ordered interface at 0 K, with one dopant atom in each cell. It has no steps, dislocations, vacancies, clusters or second phases, which can dominate a real sample, and nothing tests whether so much of the dopant would dissolve.", "interface": "Calculated figures here are r²SCAN's, unless another method is named. The cell is a coherent (001) superlattice of 28 Å of InP and 31 Å of In₀.₅Ga₀.₅As, in the zinc-blende structure, at r²SCAN's lattice constant of InP (a = 5.907 Å). The In₀.₅Ga₀.₅As is stretched by 0.3% in the plane. The In₀.₅Ga₀.₅As is an ordered stand-in for the random alloy, in which every As has two In and two Ga neighbours. Its cations have the CuAu order, along an axis in the interface's plane. At both interfaces the InP ends in In, which bonds to As. The atoms and the period were relaxed in r²SCAN from the ideal lattice's sites. No intermixed or stepped interface was tried, and there are no dislocations.", "definitions": "The segregation energy is that of the cell with H on the lowest site found at the interface, less that with it on the lowest found in one side's interior, both as an interstitial. It is negative where the dopant prefers the interface, which reaches from about 3.0 Å under the boundary to 3.0 Å over it. The boundary is the height at which InP, below, meets In₀.₅Ga₀.₅As. The energies in sites count from that lowest site at the interface. Every cell is neutral and has one dopant, so in an interior too the dopants form a sheet. Its carriers can pass to the other side, 1 to 2 nm away, so that reference isn't a bulk crystal's at a set Fermi level. The shift is the rise that the dopant gives to the bands of In₀.₅Ga₀.₅As against those of InP, from the electrostatic potential at each side's deep atoms, followed along its slope to the boundary. Only one of the cell's two interfaces is doped. An offset is the edge of In₀.₅Ga₀.₅As less that of InP. It wasn't tried in place of In, P, As or Ga, where it may lie lower.", "warnings": ["There is no value at a lower density, so how far the results are from a lone dopant's is untested."], "dopant_density_in_1e14_per_cm2": 1.43, "segregation_energy_eV": {"from the interior of InP": {"r2SCAN": -0.02, "HSE06": 0.0}, "from the interior of In₀.₅Ga₀.₅As": {"r2SCAN": 0.04, "HSE06": 0.04}}, "band_offset_shift_eV": {"r2SCAN": null, "HSE06": null}, "lowest_site_at_the_interface": {"relaxed_in": "r2SCAN", "place": "the interface", "sort": "as an interstitial", "height_over_the_boundary_A": 3.1, "neighbours": "1 As at 1.68 Å and 1 Ga at 1.71 Å"}, "partition_energy_eV": {"inside In₀.₅Ga₀.₅As less inside InP": {"r2SCAN": -0.06, "HSE06": -0.03}}, "band_offsets_eV": {"r2SCAN": {"clean": {"valence": 0.36, "conduction": -0.4}}, "HSE06": {"clean": {"valence": 0.4, "conduction": -0.36}}}, "sites": [{"relaxed_in": "r2SCAN", "place": "the interior of InP", "sort": "as an interstitial", "height_over_the_boundary_A": -15.9, "neighbours": "1 P at 1.46 Å", "moment_muB": {"r2SCAN": 1.0}, "counts_as_the_interface": false, "energy_eV": {"r2SCAN": 0.02, "HSE06": 0.0}}, {"relaxed_in": "r2SCAN", "place": "the interior of InP", "sort": "as an interstitial", "height_over_the_boundary_A": -15.9, "neighbours": "1 P at 1.46 Å", "moment_muB": {"r2SCAN": 1.0}, "counts_as_the_interface": false, "energy_eV": {"r2SCAN": 0.02}}, {"relaxed_in": "r2SCAN", "place": "the interface", "sort": "as an interstitial", "height_over_the_boundary_A": -1.7, "neighbours": "1 P at 1.49 Å and 1 In at 2.01 Å", "moment_muB": {"r2SCAN": null}, "counts_as_the_interface": true, "energy_eV": {"r2SCAN": null}, "band_offset_shift_eV": {"r2SCAN": null}}, {"relaxed_in": "r2SCAN", "place": "the interface", "sort": "as an interstitial", "height_over_the_boundary_A": 1.6, "neighbours": "1 Ga at 1.69 Å and 1 As at 1.72 Å", "moment_muB": {"r2SCAN": 0.8}, "counts_as_the_interface": true, "energy_eV": {"r2SCAN": 0.09, "HSE06": 0.09}, "band_offset_shift_eV": {"r2SCAN": null, "HSE06": null}}, {"relaxed_in": "r2SCAN", "place": "the interface", "sort": "as an interstitial", "height_over_the_boundary_A": 2.0, "neighbours": "1 As at 1.57 Å", "moment_muB": {"r2SCAN": 1.0}, "counts_as_the_interface": true, "energy_eV": {"r2SCAN": 0.16}, "band_offset_shift_eV": {"r2SCAN": -0.02}}, {"relaxed_in": "r2SCAN", "place": "the interface", "sort": "as an interstitial", "height_over_the_boundary_A": 3.1, "neighbours": "1 As at 1.68 Å and 1 Ga at 1.71 Å", "counts_as_the_interface": true, "energy_eV": {"r2SCAN": 0.0, "HSE06": 0.0}, "band_offset_shift_eV": {"r2SCAN": null, "HSE06": null}}, {"relaxed_in": "r2SCAN", "place": "the interior of In₀.₅Ga₀.₅As", "sort": "as an interstitial", "height_over_the_boundary_A": 14.8, "neighbours": "1 As at 1.67 Å and 1 Ga at 1.72 Å", "counts_as_the_interface": false, "energy_eV": {"r2SCAN": -0.04, "HSE06": -0.04}}], "change_in_an_electrons_potential_energy": {"about": "In r²SCAN, with the dopant on that lowest site: the median over the other atoms in slices of 4 Å, against the deep atoms of InP.", "height_over_the_boundary_A": [-26, -22, -19, -14, -10, -6, -2, 2, 6, 10, 14, 18, 22, 26, 29], "eV": [0.06, 0.04, 0.02, 0.0, -0.04, -0.07, -0.12, -0.17, -0.14, -0.03, 0.02, 0.05, 0.06, 0.07, 0.07]}, "why_null": ["For r²SCAN's shift, HSE06's shift and a shift in sites: the doped cell has a partly filled band or bent bands, so that the shift depends on where it's read.", "For an energy in sites and a shift in sites: a run gave no sound result."], "structures": {"about": "Cartesian positions in Å, both relaxed in r²SCAN. The doped one has the lowest site at the interface, and began from PET-MAD's relaxed structure. Atoms count from 1.", "cell": [[8.3534, 0.0, 0.0], [0.0, 8.3534, 0.0], [0.0, 0.0, 59.037]], "boundary_z": 28.12, "clean": ["In 0.000 0.000 0.768", "In 4.177 4.177 0.768", "In 4.176 0.000 0.716", "In 0.000 4.177 0.716", "P 2.101 0.021 2.221", "P 6.277 4.197 2.221", "P 6.252 -0.022 2.221", "P 2.076 4.154 2.221", "In 2.088 2.088 3.721", "In 6.265 6.264 3.720", "In 2.088 6.264 3.679", "In 6.265 2.088 3.679", "P 4.186 2.090 5.176", "P 0.010 6.267 5.176", "P 4.166 6.262 5.176", "P -0.011 2.085 5.176", "In 0.000 -0.001 6.656", "In 4.176 4.176 6.656", "In 4.176 -0.001 6.651", "In 0.000 4.176 6.650", "P 2.089 0.001 8.130", "P 6.266 4.178 8.130", "P 6.264 -0.003 8.130", "P 2.087 4.174 8.130", "In 2.088 2.087 9.609", "In 6.265 6.264 9.609", "In 2.088 6.264 9.604", "In 6.264 2.088 9.604", "P 4.177 2.088 11.083", "P 0.001 6.264 11.083", "P 4.175 6.264 11.083", "P -0.002 2.087 11.083", "In -0.001 -0.001 12.560", "In 4.176 4.176 12.560", "In 4.176 -0.001 12.560", "In 0.000 4.176 12.560", "P 2.088 -0.001 14.037", "P 6.264 4.176 14.037", "P 6.265 -0.001 14.037", "P 2.088 4.176 14.037", "In 2.088 2.088 15.514", "In 6.264 6.264 15.514", "In 2.088 6.264 15.514", "In 6.264 2.088 15.514", "P 4.176 2.087 16.990", "P -0.001 6.263 16.990", "P 4.176 6.265 16.990", "P 0.000 2.089 16.990", "In -0.001 -0.001 18.465", "In 4.176 4.176 18.465", "In 4.176 -0.001 18.469", "In -0.001 4.176 18.469", "P 2.085 -0.002 19.944", "P 6.262 4.175 19.944", "P 6.267 0.001 19.944", "P 2.090 4.178 19.944", "In 2.087 2.088 21.418", "In 6.264 6.265 21.418", "In 2.088 6.265 21.423", "In 6.264 2.088 21.423", "P 4.173 2.078 22.897", "P -0.004 6.255 22.897", "P 4.178 6.275 22.898", "P 0.002 2.098 22.898", "In -0.001 0.000 24.353", "In 4.175 4.177 24.353", "In 4.176 0.000 24.395", "In -0.001 4.177 24.395", "P 2.066 -0.012 25.853", "P 6.242 4.165 25.853", "P 6.285 0.013 25.853", "P 2.109 4.189 25.853", "In 2.088 2.089 27.306", "In 6.264 6.266 27.306", "In 2.088 6.266 27.358", "In 6.265 2.089 27.358", "As 4.150 1.977 28.914", "As -0.026 6.154 28.914", "As 4.202 6.379 28.914", "As 0.026 2.202 28.914", "In -0.002 0.001 30.340", "In 4.175 4.178 30.341", "Ga 4.175 0.001 30.397", "Ga -0.001 4.178 30.397", "As 2.157 -0.106 31.833", "As 6.334 4.071 31.833", "As 6.193 0.108 31.834", "As 2.017 4.284 31.834", "In 2.087 2.089 33.274", "In 6.263 6.266 33.274", "Ga 2.087 6.266 33.320", "Ga 6.264 2.090 33.320", "As 4.248 2.003 34.763", "As 0.071 6.180 34.763", "As 4.103 6.353 34.763", "As -0.073 2.176 34.763", "In -0.001 0.001 36.225", "In 4.175 4.178 36.225", "Ga 4.176 0.001 36.231", "Ga -0.001 4.178 36.231", "As 2.169 -0.085 37.693", "As 6.346 4.092 37.693", "As 6.182 0.087 37.693", "As 2.005 4.264 37.694", "In 2.087 2.089 39.156", "In 6.264 6.266 39.156", "Ga 2.087 6.266 39.161", "Ga 6.264 2.089 39.162", "As 4.258 2.006 40.624", "As 0.081 6.183 40.624", "As 4.094 6.350 40.624", "As -0.083 2.173 40.624", "In -0.001 0.001 42.090", "In 4.176 4.178 42.090", "Ga 4.175 0.001 42.090", "Ga -0.001 4.178 42.090", "As 2.171 -0.082 43.555", "As 6.347 4.094 43.555", "As 6.181 0.084 43.555", "As 2.004 4.261 43.555", "In 2.088 2.089 45.021", "In 6.264 6.266 45.021", "Ga 2.088 6.266 45.021", "Ga 6.265 2.089 45.021", "As 4.260 2.006 46.486", "As 0.083 6.183 46.486", "As 4.093 6.348 46.487", "As -0.084 2.171 46.487", "In -0.001 0.000 47.954", "In 4.176 4.177 47.954", "Ga 4.176 0.000 47.950", "Ga -0.001 4.177 47.950", "As 2.174 -0.081 49.417", "As 6.350 4.095 49.417", "As 6.178 0.083 49.417", "As 2.002 4.259 49.417", "In 2.088 2.089 50.886", "In 6.265 6.266 50.885", "Ga 2.088 6.265 50.879", "Ga 6.265 2.089 50.880", "As 4.263 2.015 52.348", "As 0.086 6.192 52.348", "As 4.090 6.338 52.348", "As -0.087 2.161 52.348", "In 0.000 0.000 53.837", "In 4.177 4.176 53.837", "Ga 4.176 0.000 53.791", "Ga 0.000 4.176 53.791", "As 2.195 -0.071 55.278", "As 6.372 4.106 55.278", "As 6.158 0.070 55.277", "As 1.981 4.247 55.277", "In 2.088 2.088 56.770", "In 6.265 6.265 56.770", "Ga 2.088 6.264 56.714", "Ga 6.265 2.088 56.714", "As 4.289 2.114 58.197", "As 0.112 6.291 58.197", "As 4.064 6.239 58.197", "As -0.112 2.062 58.197"], "doped": ["In -0.003 0.001 0.770", "In 4.174 4.178 0.770", "In 4.174 0.002 0.716", "In -0.003 4.179 0.716", "P 2.097 0.022 2.218", "P 6.274 4.199 2.218", "P 6.248 -0.021 2.218", "P 2.071 4.155 2.218", "In 2.077 2.088 3.714", "In 6.254 6.265 3.714", "In 2.077 6.265 3.671", "In 6.254 2.088 3.671", "P 4.174 2.090 5.165", "P -0.002 6.266 5.165", "P 4.154 6.261 5.165", "P -0.023 2.084 5.165", "In -0.020 -0.002 6.640", "In 4.157 4.175 6.640", "In 4.157 -0.001 6.634", "In -0.020 4.175 6.635", "P 2.069 0.000 8.110", "P 6.245 4.176 8.110", "P 6.242 -0.005 8.109", "P 2.066 4.172 8.110", "In 2.060 2.085 9.584", "In 6.236 6.262 9.584", "In 2.060 6.262 9.580", "In 6.236 2.085 9.579", "P 4.148 2.084 11.055", "P -0.029 6.262 11.054", "P 4.146 6.261 11.055", "P -0.031 2.083 11.054", "In -0.037 -0.004 12.527", "In 4.140 4.172 12.526", "In 4.140 -0.004 12.528", "In -0.038 4.172 12.524", "P 2.049 -0.006 14.000", "P 6.227 4.171 13.999", "P 6.228 -0.006 14.001", "P 2.049 4.171 13.996", "In 2.042 2.084 15.470", "In 6.221 6.258 15.472", "In 2.041 6.257 15.469", "In 6.221 2.083 15.472", "P 4.128 2.083 16.941", "P -0.046 6.255 16.946", "P 4.129 6.256 16.940", "P -0.045 2.084 16.946", "In -0.051 -0.007 18.414", "In 4.123 4.169 18.415", "In 4.118 -0.008 18.408", "In -0.053 4.169 18.424", "P 2.035 -0.010 19.889", "P 6.206 4.167 19.893", "P 6.206 -0.008 19.875", "P 2.039 4.169 19.895", "In 2.033 2.077 21.363", "In 6.198 6.265 21.352", "In 2.032 6.258 21.368", "In 6.196 2.070 21.357", "P 4.116 2.066 22.845", "P -0.071 6.257 22.823", "P 4.122 6.270 22.844", "P -0.066 2.072 22.820", "In -0.058 -0.011 24.294", "In 4.117 4.168 24.294", "In 4.111 -0.010 24.347", "In -0.091 4.162 24.285", "P 2.000 -0.021 25.806", "P 6.190 4.152 25.790", "P 6.230 0.001 25.800", "P 2.008 4.176 25.729", "In 2.002 2.115 27.214", "In 6.203 6.251 27.244", "In 1.984 6.215 27.259", "In 6.200 2.078 27.299", "As 4.061 1.997 28.815", "As -0.093 6.149 28.883", "As 4.102 6.280 28.794", "As -0.035 2.210 28.871", "In 0.091 0.008 30.281", "In 4.145 4.145 30.326", "Ga 3.958 -0.057 30.167", "Ga -0.023 4.177 30.381", "As 2.168 -0.121 31.849", "As 6.326 4.069 31.835", "As 6.682 0.131 32.181", "As 2.001 4.275 31.826", "In 2.130 2.088 33.279", "In 6.342 6.194 33.386", "Ga 2.101 6.247 33.332", "Ga 6.386 2.184 33.462", "As 4.297 2.016 34.786", "As 0.148 6.149 34.856", "As 4.129 6.362 34.780", "As 0.043 2.240 34.873", "In 0.050 0.012 36.255", "In 4.232 4.191 36.263", "Ga 4.222 0.013 36.263", "Ga 0.120 4.198 36.369", "As 2.220 -0.075 37.733", "As 6.403 4.102 37.741", "As 6.231 0.096 37.723", "As 2.117 4.281 37.804", "In 2.154 2.083 39.219", "In 6.315 6.279 39.196", "Ga 2.163 6.296 39.232", "Ga 6.312 2.098 39.201", "As 4.320 2.007 40.682", "As 0.134 6.198 40.663", "As 4.162 6.374 40.687", "As -0.033 2.181 40.662", "In 0.046 0.012 42.131", "In 4.226 4.188 42.130", "Ga 4.237 0.015 42.154", "Ga 0.047 4.189 42.125", "As 2.216 -0.072 43.596", "As 6.396 4.104 43.593", "As 6.238 0.096 43.610", "As 2.050 4.271 43.590", "In 2.127 2.100 45.056", "In 6.308 6.271 45.061", "Ga 2.128 6.275 45.056", "Ga 6.310 2.103 45.063", "As 4.299 2.017 46.519", "As 0.125 6.190 46.522", "As 4.132 6.355 46.519", "As -0.041 2.182 46.525", "In 0.033 0.008 47.985", "In 4.208 4.185 47.985", "Ga 4.210 0.009 47.977", "Ga 0.035 4.186 47.984", "As 2.206 -0.075 49.444", "As 6.382 4.103 49.444", "As 6.210 0.089 49.443", "As 2.035 4.266 49.448", "In 2.113 2.094 50.910", "In 6.289 6.272 50.909", "Ga 2.114 6.273 50.904", "Ga 6.290 2.095 50.902", "As 4.286 2.021 52.368", "As 0.109 6.199 52.367", "As 4.114 6.343 52.369", "As -0.064 2.166 52.368", "In 0.015 0.005 53.854", "In 4.192 4.181 53.854", "Ga 4.194 0.006 53.807", "Ga 0.016 4.182 53.806", "As 2.210 -0.066 55.290", "As 6.387 4.111 55.290", "As 6.172 0.073 55.291", "As 1.995 4.250 55.290", "In 2.096 2.092 56.780", "In 6.273 6.268 56.780", "Ga 2.097 6.269 56.722", "Ga 6.274 2.092 56.722", "As 4.296 2.117 58.202", "As 0.119 6.293 58.202", "As 4.070 6.240 58.202", "As -0.106 2.064 58.202", "H 5.318 0.100 31.199"]}, "run_times": ["r²SCAN relaxation in our DFT code, 27 runs (160 to 161 atoms): 236 to 882 s each on 16 vCPUs (AMD EPYC).", "search of the dopant's sites with the learned potential PET-MAD (160 atoms): 285 s on 16 vCPUs (Intel Xeon).", "r²SCAN relaxation in our DFT code, 9 runs (161 atoms): 415 to 1,359 s each on 32 vCPUs (AMD EPYC).", "r²SCAN single point in our DFT code, 4 runs (161 atoms): 652 to 1,509 s each on 60 vCPUs (Intel Xeon).", "r²SCAN single point in our DFT code, 8 runs (160 to 161 atoms): 230 to 559 s each on 32 vCPUs (AMD EPYC).", "run in our DFT code that needed a larger machine (161 atoms): 1,459 s on 60 vCPUs (AMD EPYC).", "HSE06 single point in our DFT code, 2 runs (160 atoms): 180 to 208 s each on 32 vCPUs (AMD EPYC).", "HSE06 single point in our DFT code, 8 runs (161 atoms): 204 to 589 s each on 60 vCPUs (AMD EPYC, Intel Xeon).", "r²SCAN single point in our DFT code, 10 runs (160 to 161 atoms): 90 to 271 s each on 16 vCPUs (AMD EPYC).", "r²SCAN band edges of a bulk crystal in our DFT code, 4 runs (2 to 8 atoms): 5 to 19 s each on 16 vCPUs (AMD EPYC).", "HSE06 band edges of a bulk crystal in our DFT code, 2 runs (2 to 8 atoms): 9 to 37 s each on 16 vCPUs (AMD EPYC)."]}